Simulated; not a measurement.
{"series": "Ions by the loss of L from PtCl2L (L neutral), in the gas", "what_changes": "the ligand L", "about": "These values are gathered from the members' own records, and the series may have further members that aren't given here. A pair of members is compared in the methods that have both. The methods disagree on it if two put it in opposite orders, each by more than any stated margin, and it's otherwise too close to tell if one is within that margin. Signs are counted likewise. A percentage is null where the mean size is within the margin. Agreement between methods doesn't show that they're right.", "quantities": [{"quantity": "the threshold at 0 K of dissociative ionisation, in eV", "methods_and_checks": ["A threshold is the least energy that an electron has to bring for the parts at rest, with no barrier or resonance calculated, and a negative one means that the step gives out energy. Single points in PySCF, in a triple-zeta basis with diffuse functions (quadruple zeta for CCSD(T)), on ωB97X-D3(BJ) structures, with a shared spin–orbit shift and, unless the value is vertical, zero-point energy. A member may never have been made. Each ion has the lowest form that any start reached. Other isomers weren't searched for, and may lie lower. The check that follows covers only the members that are marked as within it. On 16 measured thresholds of dissociative ionisation (of halomethanes, three hydrides and three carbonyls), ωB97M-V is off by a mean of 0.25 eV (2.1%), which passes the limit of 3% that was set beforehand, as do its trends."], "members": [{"member": "e⁻ + PtCl2(cod) → PtCl2⁺ + cod + 2 e⁻ (L = cod, 1,5-cyclooctadiene)", "ωB97M-V": 13.89, "PBE0-D3(BJ)": 13.82, "r²SCAN-D4": 13.82, "B2GP-PLYP-D3(BJ)": 14.19}, {"member": "e⁻ + PtCl2(CO) → PtCl2⁺ + CO + 2 e⁻ (L = CO, carbonyl)", "ωB97M-V": 12.05, "PBE0-D3(BJ)": 12.14, "r²SCAN-D4": 12.21, "B2GP-PLYP-D3(BJ)": 12.23, "CCSD(T)": 12.19}, {"member": "e⁻ + PtCl2(PMe3) → PtCl2⁺ + PMe3 + 2 e⁻ (L = PMe3, trimethylphosphine)", "ωB97M-V": 13.6, "PBE0-D3(BJ)": 13.47, "r²SCAN-D4": 13.39, "B2GP-PLYP-D3(BJ)": 13.81}, {"member": "e⁻ + PtCl2(tmeda) → PtCl2⁺ + tmeda + 2 e⁻ (L = tmeda, tetramethylethylenediamine)", "ωB97M-V": 13.98, "PBE0-D3(BJ)": 13.64, "r²SCAN-D4": 13.54, "B2GP-PLYP-D3(BJ)": 14.11}], "agreement": {"margin": 0.05, "all methods": {"on_each_member's_sign": {"agree": 4, "disagree": 0}, "on_each_pair's_order": {"agree": 5, "disagree": 1}}, "PBE0-D3(BJ) against ωB97M-V": {"on_each_member's_sign": {"agree": 4, "disagree": 0}, "on_each_pair's_order": {"agree": 5, "disagree": 1}, "mean_difference": -0.112, "mean_absolute_difference_as_percent_of_the_mean_size": 1.2, "mean_absolute_difference_in_changes_between_members_as_percent_of_their_mean_size": 22.2}, "r²SCAN-D4 against ωB97M-V": {"on_each_member's_sign": {"agree": 4, "disagree": 0}, "on_each_pair's_order": {"agree": 5, "disagree": 1}, "mean_difference": -0.14, "mean_absolute_difference_as_percent_of_the_mean_size": 1.6, "mean_absolute_difference_in_changes_between_members_as_percent_of_their_mean_size": 31.9}, "B2GP-PLYP-D3(BJ) against ωB97M-V": {"on_each_member's_sign": {"agree": 4, "disagree": 0}, "on_each_pair's_order": {"agree": 5, "disagree": 1}, "mean_difference": 0.205, "mean_absolute_difference_as_percent_of_the_mean_size": 1.5, "mean_absolute_difference_in_changes_between_members_as_percent_of_their_mean_size": 8.9}}}, {"quantity": "the threshold at 0 K of dissociative attachment, with the electron on what remains, in eV", "methods_and_checks": ["A threshold is the least energy that an electron has to bring for the parts at rest, with no barrier or resonance calculated, and a negative one means that the step gives out energy. Single points in PySCF, in a triple-zeta basis with diffuse functions (quadruple zeta for CCSD(T)), on ωB97X-D3(BJ) structures, with a shared spin–orbit shift and, unless the value is vertical, zero-point energy. A member may never have been made. Each ion has the lowest form that any start reached. Other isomers weren't searched for, and may lie lower. Thresholds of attachment aren't checked against measurements."], "members": [{"member": "e⁻ + PtCl2(cod) → PtCl2⁻ + cod (L = cod, 1,5-cyclooctadiene)", "note": "ωB97M-V lies 0.31 eV outside the other functionals' range for this value, so the main value is unsure. In smaller compounds of transition metals where it did so, CCSD(T) usually lay towards the others.", "ωB97M-V": -0.29, "PBE0-D3(BJ)": 0.02, "r²SCAN-D4": 0.15, "B2GP-PLYP-D3(BJ)": 0.2}, {"member": "e⁻ + PtCl2(CO) → PtCl2⁻ + CO (L = CO, carbonyl)", "ωB97M-V": -2.13, "PBE0-D3(BJ)": -1.67, "r²SCAN-D4": -1.46, "B2GP-PLYP-D3(BJ)": -1.76, "CCSD(T)": -2.02}, {"member": "e⁻ + PtCl2(PMe3) → PtCl2⁻ + PMe3 (L = PMe3, trimethylphosphine)", "ωB97M-V": -0.59, "PBE0-D3(BJ)": -0.33, "r²SCAN-D4": -0.28, "B2GP-PLYP-D3(BJ)": -0.18}, {"member": "e⁻ + PtCl2(tmeda) → PtCl2⁻ + tmeda (L = tmeda, tetramethylethylenediamine)", "ωB97M-V": -0.2, "PBE0-D3(BJ)": -0.17, "r²SCAN-D4": -0.13, "B2GP-PLYP-D3(BJ)": 0.11}], "agreement": {"margin": 0.05, "all methods": {"on_each_member's_sign": {"agree": 2, "disagree": 2}, "on_each_pair's_order": {"agree": 5, "disagree": 1}}, "PBE0-D3(BJ) against ωB97M-V": {"on_each_member's_sign": {"agree": 3, "disagree": 0, "too_close_to_tell": 1}, "on_each_pair's_order": {"agree": 5, "disagree": 1}, "mean_difference": 0.265, "mean_absolute_difference_as_percent_of_the_mean_size": 33.0, "mean_absolute_difference_in_changes_between_members_as_percent_of_their_mean_size": 22.0}, "r²SCAN-D4 against ωB97M-V": {"on_each_member's_sign": {"agree": 3, "disagree": 1}, "on_each_pair's_order": {"agree": 5, "disagree": 1}, "mean_difference": 0.372, "mean_absolute_difference_as_percent_of_the_mean_size": 46.4, "mean_absolute_difference_in_changes_between_members_as_percent_of_their_mean_size": 31.7}, "B2GP-PLYP-D3(BJ) against ωB97M-V": {"on_each_member's_sign": {"agree": 2, "disagree": 2}, "on_each_pair's_order": {"agree": 5, "disagree": 1}, "mean_difference": 0.395, "mean_absolute_difference_as_percent_of_the_mean_size": 49.2, "mean_absolute_difference_in_changes_between_members_as_percent_of_their_mean_size": 9.5}}}]}